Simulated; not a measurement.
{"formula": "ScPO4", "space_group": "P6_422", "property": "Bader charges", "method": {"name": "r²SCAN, with Bader's analysis of the density", "program": "our DFT code", "known_error": "In our tests on over 100 crystals, our DFT code's and VASP's mean charges of an element differed by 0.01 e in the median, and by about 0.3 e at most, in perchlorates, where our DFT code's match a calculation with all the electrons."}, "notes": ["A Bader charge is not an oxidation state: in a salt it's usually smaller, and in an alloy it also counts how the atoms share the space.", "Our own script averages the atoms' charges, and gives any maximum of the density on a bond between two like atoms of a non-metal or metalloid to those atoms.", "The remaining notes are on the crystal's structure and ground state.", "The gap in r²SCAN is typically 20 to 30% too narrow, by our tests."], "values": {"mean_charges_e": {"Sc": 2.17, "P": 3.92, "O": -1.52}, "mean_basin_volumes_Å3": {"Sc": 10.4, "P": 2.8, "O": 20.4}}, "structure": {"cell": {"a": 5.501, "c": 12.234}, "sites": [["Sc", "3c", 0.5, 0, 0], ["P", "3d", 0.5, 0, 0.5], ["O", "12k", 0.1842, 0.4297, 0.7612]], "relaxed_in": "r²SCAN", "starting_structure": "a calculated one from the Open Quantum Materials Database"}, "ground_state": {"method": "r²SCAN", "program": "our DFT code", "energy_above_hull_meV_per_atom": 156, "magnetic_order": "none"}, "notes_on_the_results": {"notes": ["The basins leave out 11% of the cell, where the density is under 0.001 electrons per bohr³.", "The remaining notes are on the crystal's structure and ground state.", "The crystal lies 156 meV per atom above another structure of this formula, a measured one (COD 9001949) in space group I4_1/amd."]}, "run_times": {"this_property": ["Our DFT code, r²SCAN single point with Bader charges (18 atoms, 147 k-points): 69 s on 4 vCPUs (Intel Xeon)."]}}